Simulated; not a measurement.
{"formula": "CuZn", "space_group": "Pm-3m", "property": "sound speeds, the Debye temperature, and rough estimates of the thermal conductivity", "method": {"name": "Christoffel's equation for sound, starting from the crystal as relaxed in rev-vdW-DF2", "program": "VASP 6.6.1", "run_in": "rev-vdW-DF2", "by_quantity": ["Debye temperature, longitudinal speed of sound, transverse speed of sound: rev-vdW-DF2, from the elastic constants"], "in_general": "The elastic constants, from strained cells in the ground state's own method, give the speeds and the Debye temperature. Cahill's model gives the conductivity of a glass, and Slack's formula a rough one for the crystal, with no scattering calculated and the anharmonicity guessed from Poisson's ratio. In our test on 51 measured crystals, with r²SCAN's elastic constants, Slack's was typically off by a factor of 2.6, either way. The ground state's own program gives the stresses. Our own scripts fit the elastic constants to them, and apply the published formulas."}, "structure": {"cell": {"a": 2.944}, "sites": [["Cu", "1a", 0, 0, 0], ["Zn", "1b", 0.5, 0.5, 0.5]], "relaxed_in": "rev-vdW-DF2", "starting_structure": "a measured one from the Crystallography Open Database"}, "values": {"longitudinal_sound_speed_of_a_polycrystal_in_km/s": 4.41, "shear_sound_speed_of_a_polycrystal_in_km/s": 1.94, "Debye_mean_of_the_sound_speeds_in_km/s": 1.91, "highest_sound_speed_in_any_direction_in_km/s": 5.26, "lowest_sound_speed_in_any_direction_in_km/s": 0.77, "acoustic_impedance_of_a_polycrystal_in_MRayl": 37.0, "Debye_temperature_from_the_elastic_constants_in_K": 244, "least_lattice_thermal_conductivity_at_300_K_by_Cahill's_model_in_W/(m_K)": 0.78, "lattice_thermal_conductivity_at_300_K_by_Slack's_formula_in_W/(m_K)": null}, "notes_on_the_results": {"notes": ["Sound, from the elastic constants by VASP's rev-vdW-DF2: in a polycrystal 4.41 km/s lengthwise and 1.94 in shear, from a bulk modulus of 121 GPa, a shear modulus of 31.7 GPa and a density of 8.39 g/cm³. Its acoustic impedance is 37.0 MRayl.", "The three waves' speeds in km/s are 3.90, 3.15 and 3.15 along a. Over all directions they range from 0.77 to 5.26.", "Debye temperature: 244 K, from a mean speed of 1.91 km/s, which is over the single crystal's directions and weights the slowest waves most.", "Cahill's model gives 0.78 W/(m K) at 300 K for the conductivity that its lattice would have as a glass, which is roughly the least that it could have.", "In rev-vdW-DF2 it is a metal, whose electrons carry and scatter heat, so Slack's estimate is left out."]}, "run_times": {"this_calculation": ["The learned potential PET-OMat, finite-difference Hessian to precondition DFT's relaxation, 2 runs (2 atoms): 1 s each on 4 vCPUs (Intel Xeon).", "VASP, rev-vdW-DF2 relaxation in a fixed cell for the elastic constants, 2 runs (2 atoms, 28×28×28 k-mesh, 1 step): 4.9 to 12 min each on 16 vCPUs (AMD EPYC).", "Together these used 4.5 vCPU-hours."]}}